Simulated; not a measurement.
{"formula": "Sc2Mo", "space_group": "C2/m", "property": "magnetic moments under pressure", "method": {"name": "r²SCAN, from cells of slightly less and more volume with the shape and atoms relaxed, at 0 K", "program": "dft", "known_error": "In our tests of r²SCAN on three strongly magnetic metals, the net moment's fall with pressure was within 12% of the measured one in two of them, but three times too small in YFe₂, and in 29 crystals whose d ln m/d ln V was 1 or more, another meta-GGA found no magnetic order in half, and typically differed by a factor of two in the rest."}, "notes": ["The remaining notes are on the crystal's structure and ground state.", "r²SCAN can give a metal moments that are too large, or that the real one lacks, and can choose the wrong order."], "caution": "The crystal's structure or ground state is in some doubt; see the notes after the results.", "structure": {"cell": {"a": 10.902, "b": 3.335, "c": 7.426, "beta": 110.28}, "sites": [["Sc", "4i", 0.012, 0, 0.2137], ["Sc", "4i", 0.3294, 0, 0.3836], ["Mo", "4i", 0.3135, 0, 0.9424]], "relaxed_in": "r²SCAN", "starting_structure": "a calculated one from the Alexandria database"}, "values": {"log_moment_slope_with_log_volume": 0.04, "hydrostatic_bulk_modulus_GPa": 80.3}, "ground_state": {"method": "r²SCAN", "program": "dft", "energy_above_hull_meV_per_atom": 56, "magnetic_order": "ferromagnetic", "kind_of_order_is_decided_in_this_method": false}, "notes_on_the_results": {"notes": ["With 2% less and more volume (steps of 0.02 in ln V), and the shape and atoms relaxed, in the same magnetic order, the pressure changes by +1.67 and −1.54 GPa, which is a bulk modulus of 80.3 GPa. Each 1% of volume changes a by 0.32%, b by 0.26% and c by 0.45%, and the angles too.", "The integral of the spin density's size, which is 0.27 μB per atom, changes by −0.27% when squeezed and by −0.11% when stretched, so d ln m/d ln V is 0.04. The net moment changes by +0.007 and −0.010 μB per formula unit.", "The remaining notes are on the crystal's structure and ground state.", "Another structure of this formula, one from Alexandria in space group P4/nmm, lies 11 meV per atom below the crystal.", "The magnetic order is undecided, since the lowest states are too close to rank with confidence."]}, "run_times": {"this_property": ["r²SCAN relaxation in a fixed cell, 7 runs (6 atoms, 800 k-points, spin-polarised): from 13 s (1 step) to 2.2 min (5 steps) on 16 vCPUs, summing to 6.7 min."]}}